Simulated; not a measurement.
{"formula": "KYMnS3", "space_group": "Cmcm", "property": "magnetic ground state among collinear orders", "method": {"name": "r²SCAN+rVV10", "program": "dft", "known_error": "On insulators without a U in our tests, it told rightly whether a magnet has a net moment or is an antiferromagnet in 124 of 135, missed measured ordered moments by 0.4 μB on average, and gave an order to 9 of 22 that really have none. Its competing phases and elements may have used any of our builds. Put on one zero, their energies agreed within 0.13 meV per atom in nine of ten, but about one magnetic run in fifty ended in another state."}, "notes": ["The moments are spins alone, and a site's is that within a sphere whose radius is about 0.4 of its atom's shortest bond.", "A label such as S2 counts that element's sites, in the structure's order.", "Without a U, the gap in r²SCAN+rVV10 of a compound with moments on an open d shell can be several times too narrow."], "caution": "Some of these results are doubtful; see the notes after them.", "values": {"magnetic_order": "antiferromagnetic", "kind_of_order_is_decided_in_this_method": true, "net_moment_μB_per_formula_unit": 0.0, "site_moments_μB": {"Mn": [3.96, -3.96], "S2": [0.04, -0.04]}, "list_of_orders": [{"order": "the ground state's order (spins opposed in all of the Mn–Mn pairs at 4.02 Å, none at 5.42 Å and half at 7.22 Å)", "energy_meV_per_magnetic_atom": -87}, {"order": "spins opposed in all of the Mn–Mn pairs at 4.02 Å, half at 5.42 Å and half at 7.22 Å", "energy_meV_per_magnetic_atom": -79}, {"order": "spins opposed in all of the Mn–Mn pairs at 4.02 Å, all at 5.42 Å and half at 7.22 Å", "energy_meV_per_magnetic_atom": -71}, {"order": "spins opposed in none of the Mn–Mn pairs at 4.02 Å, all at 5.42 Å and none at 7.22 Å", "energy_meV_per_magnetic_atom": -46}, {"order": "parallel spins", "energy_meV_per_magnetic_atom": 0}]}, "structure": {"cell": {"a": 3.998, "b": 13.877, "c": 10.607}, "sites": [["K", "4c", 0, 0.2579, 0.25], ["Y", "4a", 0, 0, 0], ["Mn", "4c", 0, 0.5374, 0.25], ["S", "4c", 0, 0.9393, 0.25], ["S", "8f", 0, 0.3735, 0.5628]], "relaxed_in": "r²SCAN+rVV10", "starting_structure": "a calculated one from the Alexandria database"}, "ground_state": {"method": "r²SCAN+rVV10", "program": "dft", "energy_above_hull_meV_per_atom": 38}, "notes_on_the_results": {"notes": ["By their coarse meshes of k-points, the list's energies can be several meV off.", "Spins are opposed in all of the Mn–Mn pairs at 4.00 Å and in none at 5.40 Å. The spins form alternating (110) layers, 3.8 Å apart.", "This is the lowest state found from nine collinear starts. The list's distances and energies, per Mn, are from rougher runs with fewer k-points, on the structure relaxed from parallel spins. With the two compared states relaxed and with the full k-points, this state lies 91 meV per Mn below parallel spins. The list leaves out further states, from −45 up."]}}